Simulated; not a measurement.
{"fragment": "Zn(C2H5)2I", "formula": "ZnC4H10I", "face": "Cu(111)", "about": "Part of a network of reactions for the thermal atomic layer deposition of Cu on itself. The slab was cut from the crystal at rev-vdW-DF2's lattice (a = 3.608 Å), and is 6.2 Å thick, with its lowest 50% of atoms held. In rev-vdW-DF2's tests of this slab with Cl, CO and an adatom, a finer k-mesh than the energies' moved an energy of adsorption by up to 0.02 eV (1.4%), a wider cell (where the site was the same) by 0.03 eV (2.2%), and more held layers by 0.04 eV (3.0%), where the percentages are of those energies' mean size.", "method": "Plane-wave PAW DFT. rev-vdW-DF2 made the structures and vibrations, from starts that learned potentials proposed, and r²SCAN+rVV10, optB88-vdW and RPBE are single points on those structures. optB88-vdW is close kin to rev-vdW-DF2, so their agreement shows little, and RPBE has no dispersion, so it binds large fragments too weakly. A star marks what is adsorbed. Each fragment is alone in its cell on a clean face, where a film that grows is crowded and rough. Energies are electronic, with no zero-point energy unless they say so. The slab is Cu64, with its lowest 32 atoms held, in a cell of 0.90 nm² by 22.5 Å, with a dipole correction. Its k-mesh is 2×2 shifted for structures and 4×4 shifted for energies, which are extrapolated from a Gaussian smearing of 0.2 eV. Each energy had a search for lower electronic states. rev-vdW-DF2's also tested for a magnet, and the other methods have spin only where it found one. Free molecules and solids were relaxed in rev-vdW-DF2 too, in cells and meshes of their own, and each method has one cutoff for them and the slab. Atoms count as bonded within 1.22 times the sum of their covalent radii plus 0.1 Å, and hollows of different stacking aren't told apart. Wavenumbers are with the slab held still, so by the reduced mass the stretch of a bond to one of its atoms is too low, by up to about half where that atom is much the lighter.", "search": "The learned potential PET-MAD relaxed 112 starts, which were made by docking it at random sites. Another learned potential relaxed 144 more starts. DFT relaxed 2 of the proposed structures.", "known_errors": ["Against 9 binding energies of H, O and small molecules on Ru, Rh and Ir, derived from measurements, the mean absolute error was 0.33 eV (29% of the mean size) in rev-vdW-DF2, 0.49 (43%) in r²SCAN+rVV10, 0.33 (29%) in optB88-vdW and 0.29 (25%) in RPBE. In rev-vdW-DF2, all of them were too strong. RPBE's error is mostly that of NH₃ and two alkanes, which it binds too weakly or not at all. In rev-vdW-DF2, 7 differences between them of over 0.2 eV (0.61 on average) were 25% off, and 100% had the right sign. So rev-vdW-DF2 missed our pass mark (0.2 eV and 25%, with differences under 50% off and 85% right in sign). Trends between faces are barely tested. No measured case had a halogen, a precursor or a large ligand, or was on Mo or a compound.", "In all 26 whole reactions that were checked against tabulated enthalpies (of metal halides, carbonyls and RuO₄), all four methods put the way from the gaseous precursor to the film too far uphill, by a mean 1.6 to 1.9 eV a molecule (47% to 57% of the mean size). Their spread doesn't show this error, and how it's shared among the steps is unknown.", "A random 75 early fragments were searched again, about three times as hard and from another seed. In rev-vdW-DF2 that found a state over 0.1 eV lower (3% of a mean formation energy) in 6 of them, by at most 0.8 eV. The larger ones among them had had about 50 to 65 starts on PET-MAD, where later ones have 112."], "first_starts_that_became_something_else_on_PET-MAD": {"Zn(C2H5)2* + I*": 105, "Zn(C2H5)* + C2H5* + I*": 7}, "outcome": "No minimum was found in which it stays whole. In rev-vdW-DF2 the lowest of its starts relaxed to Zn(C2H5)2* + I*.", "run_times": ["a search for a fragment's poses with the learned potential PET-MAD (80 atoms): 741 s on 16 vCPUs (Intel Xeon).", "relaxations with a learned potential, and not DFT (80 atoms): 40 s on one shared H100.", "rev-vdW-DF2 relaxation of a slab, 3 runs (64 to 80 atoms): 33 to 398 s each on 16 vCPUs (AMD EPYC).", "rev-vdW-DF2 single point on a slab, with a search for lower electronic states, 2 runs (64 atoms): 61 to 339 s each on 16 vCPUs (AMD EPYC, Intel Xeon).", "r²SCAN+rVV10 single point on a slab, with a search for lower electronic states (64 atoms): 156 s on 16 vCPUs (AMD EPYC).", "optB88-vdW single point on a slab, with a search for lower electronic states (64 atoms): 51 s on 16 vCPUs (AMD EPYC).", "RPBE single point on a slab, with a search for lower electronic states (64 atoms): 42 s on 16 vCPUs (AMD EPYC)."]}